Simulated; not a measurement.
{"formula": "MnCr2S4", "space_group": "Fd-3m", "property": "relaxed structure and ground state", "method": {"name": "RPBE", "program": "dft", "in_general": "The crystal is relaxed with density functional theory in a plane-wave PAW code, using RPBE, a GGA functional, with spin. DFT starts from a learned potential's guess (PET-MAD or PET-OMat) where that lies near the starting structure, and from the starting structure too where the guess goes far. A few collinear magnetic orders are tried wherever a moment survives, and the relaxation keeps the starting symmetry unless such an order lowers it. All this is at 0 K, for perfectly ordered crystals, without zero-point energy, spin–orbit coupling, a Hubbard U or long-range dispersion forces."}, "caution": "Some of these results are doubtful; see the notes after them.", "values": {"volume_Å3_per_atom": 18.94, "density_g_per_cm3": 3.6, "formation_energy_eV_per_atom": -0.712, "band_gap_eV": 0.86, "least_direct_gap_eV": 0.89, "magnetic_order": "ferrimagnetic", "net_spin_moment_μB_per_formula_unit": 6.0, "largest_atomic_spin_moment_μB": 4.04}, "structure": {"origin_choice": 2, "cell": {"a": 10.199}, "sites": [["Mn", "8a", 0.125, 0.125, 0.125], ["Cr", "16d", 0.5, 0.5, 0.5], ["S", "32e", 0.2613, 0.2613, 0.2613]], "relaxed_in": "RPBE", "starting_structure": "a measured one from the Crystallography Open Database", "before_relaxation": {"space_group": "Fd-3m", "origin_choice": 2, "cell": {"a": 10.11}, "sites": [["Mn", "8a", 0.125, 0.125, 0.125], ["Cr", "16d", 0.5, 0.5, 0.5], ["S", "32e", 0.2613, 0.2613, 0.2613]]}}, "measured": ["Measured at an unlisted temperature: a = 10.110 Å (Raccah et al., Journal of Applied Physics, 1966; COD 9012044). The relaxed volume is 2.7% larger. In the measured cell, the relaxed fractional coordinates put every atom within 0.01 Å of its measured place."], "notes_on_the_results": {"notes": ["Relaxed MnCr₂S₄: space group Fd-3m, 14 atoms in the primitive cell, 18.94 Å³ per atom, 3.60 g/cm³", "Neighbours: Mn has 4 S at 2.41 Å [MnS₄ tetrahedron]. Cr has 6 S at 2.44 Å [CrS₆ octahedron, angles 84 to 96°]. S has 1 Mn at 2.41 Å and 3 Cr at 2.44 Å. The shortest Cr–Cr distance is 3.61 Å.", "Formation energy: −0.712 eV per atom, from α-Mn (space group I-43m, taken as ferrimagnetic, unlike the real metal), antiferromagnetic bcc Cr (space group Im-3m) and orthorhombic S₈ (space group Fddd).", "Magnetism: ferrimagnetic, with a net moment of 6.00 μB per formula unit (μ₀M = 0.527 T). Spins are parallel out to 3.61 Å, and opposed in half of the Cr–Mn pairs at 4.23 Å and in all of the Mn–Mn pairs at 4.42 Å. The moments within atomic spheres, whose radii are about 0.4 of each atom's shortest bond and so grow with it, are Mn 4.04 and −3.96; Cr 2.75; S −0.07 μB.", "This is the lowest state found from eight collinear starts. On the structure relaxed from parallel spins, rougher runs with fewer k-points give the states these energies in meV per Mn or Cr atom, by the share of pairs that are opposed: this order (none of Cr–Cr at 3.62 Å and half of Cr–Mn at 4.24 Å), −13.1; Cr opposed to Mn (none of Cr–Cr at 3.62 Å and all of Cr–Mn at 4.24 Å), −7.5; parallel, 0. With each relaxed and with the full k-points, this state lies 15.4 meV per Mn or Cr atom below parallel spins. The list leaves out further states, from +1.6 up.", "This order shifts atoms by up to 0.01 Å, which is averaged out in the structure above.", "Band gap (RPBE): 0.86 eV, indirect, from W to X. Both edges belong to the majority spin. The least direct gap within one spin is 0.89 eV, at X."]}, "run_times": {"this_calculation": ["RPBE single point, 13 runs (14 atoms, spin-polarised): from 5 s (4×4×4 k-mesh, light settings) to 10 s (6×6×6 k-mesh) on 4 vCPUs (AMD EPYC), summing to 98 s.", "RPBE relaxation, 3 runs (14 atoms, 4×4×4 k-mesh, spin-polarised, 5 steps): 10 to 16 s each on 4 vCPUs (AMD EPYC), summing to 37 s.", "RPBE single point with band energies, 3 runs (14 atoms, 5×5×5 k-mesh, spin-polarised): from 13 s (bands at 14 k-points) to 19 s (bands at 34 k-points) on 4 vCPUs (AMD EPYC), summing to 47 s.", "Together these used 12 vCPU-minutes."]}}